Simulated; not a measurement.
{"step": "SiH4* + Br* → SiH3* + HBr*", "covered_by": "Br*, 7 in the cell, or 6.2 a nm²", "face": "Mo(110)", "about": "Part of a network of reactions for the thermal atomic layer deposition of Mo on itself. The slab was cut from the crystal at rev-vdW-DF2's lattice (a = 3.149 Å), and is 6.7 Å thick, with its lowest 50% of atoms held. In rev-vdW-DF2's tests of this slab with Cl, CO and an adatom, a finer k-mesh than the energies' moved an energy of adsorption by up to 0.03 eV (1.5%), a wider cell (where the site was the same) by 0.02 eV (0.8%), and more held layers by 0.02 eV (0.9%), where the percentages are of those energies' mean size. ", "method": "Plane-wave PAW DFT in our DFT code. rev-vdW-DF2 made the structures and vibrations, from starts that learned potentials proposed, and r²SCAN+rVV10, optB88-vdW and RPBE are single points on those structures. optB88-vdW is close kin to rev-vdW-DF2, so their agreement shows little. RPBE has no dispersion, so it binds large fragments too weakly, to the slab and to each other. A star marks what is adsorbed. Energies are electronic, with no zero-point energy unless they say so. PET-MAD ran with D3 dispersion. The slab is Mo64, with its lowest 32 atoms held, in a cell of 1.12 nm² by 27.5 Å, with a dipole correction. Its k-mesh is 2×2 shifted for structures and 3×3 for energies, which are extrapolated from a Gaussian smearing of 0.2 eV. Each energy had a search for lower electronic states. rev-vdW-DF2's also tested for a magnet, and the other methods have spin only where it found one. In a bond or a structure the slab's atoms are marked (s) and the layer's (l), and z is from the slab's highest atom under the layer alone. Atoms count as bonded within 1.22 times the sum of their covalent radii plus 0.1 Å, and hollows of different stacking aren't told apart. Wavenumbers are with the slab held still, so by the reduced mass the stretch of a bond to one of its atoms is too low, by up to about half where that atom is much the lighter. The layer is held still too, so the stretch of a heavy atom's bond to one of its light atoms can be several times too low. The layer's copies are spectators, and whatever the equation names is added to them. Every structure has that same count, which stay whole on the slab but are arranged anew, and its energy is taken against the layer alone, as its own search arranged it, which needn't be the lowest way. What is added can squeeze the spectators into the rest of a small cell, which can cost more than on a wide face at this coverage. Only a metal atom that is added, bare or in a complex, may bond to spectators, and not if one of its ligands is their like. Any other bond to one counts as another species, and so as another step. Whether such a layer would form, or last at a process's temperature, isn't tested here. Each reactant and product is at its lowest found, in a cell of its own with the whole layer. But SiH4* was sought by landing the free molecule, so a lower form may lie behind a barrier. A path may pass through such a form, and the values still count from the given one.", "the_layer_alone_in_rev-vdW-DF2": {"copies_by_their_bonds": {"Br to 3 Mo": 6, "Br to 4 Mo": 1}}, "search": "The learned potential PET-MAD began 36 scans and 80 guesses with the bonds half made, and refined the lowest. DFT tried 2 of its lowest paths, and a lower one may exist. Moves between sites, of the spectators too, are taken to be faster than the step.", "known_errors": ["Against 15 barriers of small molecules on Ru, Rh, Ir and NiAl, derived from measurements (three are those of functionals that match molecular beams, one of them RPBE), the mean absolute error was 0.41 eV (46% of the mean size) in rev-vdW-DF2, 0.50 (55%) in r²SCAN+rVV10, 0.35 (39%) in optB88-vdW and 0.16 (18%) in RPBE. On average rev-vdW-DF2 put the 7 from the gas 0.56 eV (77%) too low, the 5 splittings on the surface 0.29 eV (31%) too low and the 3 recombinations 0.28 eV (22%) too high. In rev-vdW-DF2, 29 differences between them of over 0.2 eV (0.87 on average) were 58% off, and 86% had the right sign. So rev-vdW-DF2 missed our pass mark (0.2 eV and 25%, with differences under 50% off and 85% right in sign). RPBE met it. Trends between faces are barely tested. No measured case had a halogen, a precursor or a large ligand, or was on Mo or a silicide.", "That check is of clean faces. Among spectators only two values were checked, water's binding among O on Ru and CO's barrier to burning among O on Rh (with 0.44 of a layer, against the measured 0.5), and the mean absolute error was 0.18 eV (20% of the mean size) in rev-vdW-DF2, 0.33 (37%) in r²SCAN+rVV10, 0.18 (21%) in optB88-vdW and 0.27 (30%) in RPBE. These are too few for a pass.", "A lower arrangement may exist. A fragment that is no step's reactant has seldom had such a start.", "Of 161 random states and tops on covered faces, a search twice as long from another seed found one lower by over 0.1 eV for 29 (18%), by 1.12 eV at most, and only a higher one for 25. It found one for 1 of the 2 that had none.", "In 14 random cases with no spin in the narrower cells, VASP's r²SCAN+rVV10 gave the saddles' heights over their two ends within 0.008 eV of this program's on average (1.0% of their mean size), and 0.04 eV at worst."], "outcome": "On the lowest proposed path DFT couldn't converge this step's saddle, so the barrier is only an estimate, which may be too high or too low. The top is no stationary point: DFT relaxed it with its reacting coordinates held where PET-MAD's path was highest, and with springs on any other bond within the adsorbate that was about to part. ", "reaction_energy_eV": {"covered": {"rev-vdW-DF2": 1.43, "r²SCAN+rVV10": 1.61, "optB88-vdW": 1.38, "RPBE": 1.27, "range": "0.34 eV, 24% of their mean size (0.23 eV without RPBE)", "signs": "agree"}, "clean": {"rev-vdW-DF2": 2.19, "r²SCAN+rVV10": 2.39, "optB88-vdW": 2.2, "RPBE": 2.12}}, "in_rev-vdW-DF2": {"apart": {"SiH4*": "Si to 4 Mo; H to 1 Mo (×3)", "Br*": "Br to 3 Mo", "HBr*": "Br to 1 Mo", "SiH3*": "Si to 3 Mo; H to 1 Mo (×2)"}, "at_the_top": {"bonds_to_the_slab_Å": {"Si1–Mo(s)": [2.46, 2.48, 2.73, 2.88], "H3–Mo(s)": [1.82], "H4–Mo(s)": [1.81]}, "own_bonds_Å": {"Si1–H3": 1.76, "Si1–H4": 1.76, "Si1–H5": 1.49, "H2–Br6": 1.43}, "bader_charge_e": -0.66, "bader_charges_e": {"Si1": 1.03, "H2": 0.06, "H3": -0.46, "H4": -0.47, "H5": -0.62, "Br6": -0.2}, "work_function_eV": {"the_layer_alone": 4.38, "with_it": 4.52}, "wavenumbers_cm-1": "446i 319i 43 78 85 123 223 291 361 476 518 628 881 973 1553 1572 2141 2150", "to_the_nearest_spectators_Å": ["H3–Br(l) 3.10", "H4–Br(l) 3.37", "Si1–Br(l) 3.43"], "structure_Å": "Si1 0.00 0.00 1.72; H2 -3.45 0.54 1.89; H3 -1.39 -1.08 1.58; H4 0.94 1.49 1.65; H5 -0.04 0.02 3.21; Br6 -3.96 0.88 3.18; Mo(s) 1.78 -1.24 0.06; Mo(s) 0.92 1.32 -0.16; Mo(s) -0.94 -1.25 -0.18; Mo(s) -1.77 1.36 -0.10; Br(l) -1.62 -4.12 2.17; Br(l) 1.39 4.81 2.00; Br(l) 3.40 -0.32 2.04"}}, "notes": ["Past the top further bonds part, to give SiH2* + HBr* + H*, so the path doesn't end at the equation's products."], "doubts": ["Some of these results are doubtful; see the notes after them."], "notes_on_the_results": {"doubts": ["In rev-vdW-DF2 1 of 6 starts of SiH4* didn't stay as they were. The lowest of those became SiH3* + H*, 0.11 eV above the given state, which may be short-lived.", "On PET-MAD 27 of 56 starts of SiH4* broke up, so it may split where it reaches the slab, as most of those starts put it in a ready hole in the layer. Its state is only the lowest that stayed whole.", "In rev-vdW-DF2 1 of 2 starts of SiH4* on the clean face didn't stay as they were. The lowest of those became SiH3* + H*, 0.32 eV below the given state, which may be short-lived.", "On PET-MAD 29 of 32 starts of SiH4* on the clean face broke up, so it may split as it lands. Its state is only the lowest that stayed whole.", "In rev-vdW-DF2 2 of 5 starts of SiH3* didn't stay as they were. The lowest of those became SiH2* + H*, 0.10 eV below the given state, which may be short-lived."]}, "run_times": ["a search for a fragment's layers with the learned potential PET-MAD (78 atoms): 1,186 s on 16 vCPUs (AMD EPYC).", "anneals by molecular dynamics, and relaxations with a learned potential, and not DFT (71 atoms): 87 s on one shared H100.", "relaxations with a learned potential, and not DFT (71 atoms): 1 s on one shared H100.", "rev-vdW-DF2 relaxation of a slab in our DFT code, 5 runs (71 atoms): 37 to 191 s each on 16 vCPUs (AMD EPYC, Intel Xeon).", "rev-vdW-DF2 single point on a slab in our DFT code, with a search for lower electronic states, 4 runs (71 to 77 atoms): 24 to 978 s each on 16 vCPUs (AMD EPYC, Intel Xeon).", "a search for a fragment's poses with the learned potential PET-MAD (69 atoms): 153 s on 16 vCPUs (AMD EPYC).", "a search for a step's saddles with the learned potential PET-MAD, 2 runs (70 to 77 atoms): 415 to 1,447 s each on 16 vCPUs (AMD EPYC, Intel Xeon).", "a search for a fragment's poses among spectators with the learned potential PET-MAD (76 atoms): 500 s on 16 vCPUs (Intel Xeon).", "rev-vdW-DF2 search for a saddle and its ends in our DFT code, with the learned potential PET-MAD choosing the steps (77 atoms): 2,205 s on 16 vCPUs (AMD EPYC).", "r²SCAN+rVV10 single point on a slab in our DFT code, with a search for lower electronic states, 2 runs (71 to 77 atoms): 136 to 162 s each on 16 vCPUs (AMD EPYC).", "optB88-vdW single point on a slab in our DFT code, with a search for lower electronic states, 2 runs (71 to 77 atoms): 64 to 146 s each on 16 vCPUs (AMD EPYC, Intel Xeon).", "RPBE single point on a slab in our DFT code, with a search for lower electronic states, 2 runs (71 to 77 atoms): 62 to 183 s each on 16 vCPUs (Intel Xeon).", "rev-vdW-DF2 force constants of an adsorbate by finite differences in our DFT code (77 atoms): 1,057 s on 16 vCPUs (Intel Xeon)."]}